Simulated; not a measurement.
{"material": "amorphous SiO₂/largely crystalline HfO₂ with an oxide layer of 50% Mg and 50% Sr, at 10.9×10¹⁴ cations/cm²", "family": "thinner and thicker dipole layers between amorphous silica and largely crystalline hafnia", "design": {"dopant": "Mg", "codopant": "Sr", "share": 50, "cations": 12}, "added_cations_1e14_per_cm2": {"Mg": 5.44, "Sr": 5.44}, "method": "Learned potentials made this structure. NEP89 quenched the two films, and PET-MAD relaxed them, and then, with every mass set to 25 u, melted the middle of the stack at 5000 K, held it at 3200 K for 4.5 ps, cooled it to 1400 K in 9 ps and then to 100 K, and relaxed it. r²SCAN at 500 eV (PAW, Γ point, dipole correction) then relaxed it for up to 12 steps, towards 0.12 eV/Å. Atoms tagged 0 stayed where the potentials put them, and those tagged 2 moved as one body. The undoped stacks' and crystalline oxides' values were calculated beforehand in the DFT code, with the same PAW files. A threshold shift is the vacuum step of a blank, which is the same stack with a layer of HfO₂, less this stack's. The blank's layer has as many cations as this one. What HSE06 adds to the blank is taken from a blank with eight. No cell was tested for whether bonds still join the silica to the hafnia.", "check_against_measurements": "At this dose the method failed its check. With La, Al and Y, mean shifts from the blank were 0.37 V off, where predicting no shift gives 0.29, though the three came out in the measured order. From the stack with no layer, which wasn't the check's zero, they were 0.20 V off. The measured values were interpolated or scaled from other doses, and the other elements and quantities are unchecked at this one. Measured with Mg alone, in other stacks: −0.2 V (Ritzenthaler et al., ICICDT 2015) and −0.5 V (Sato et al., VLSI Symposium 2008), both at unknown doses. Measured with Sr alone, in other stacks: the most negative of five caps of unknown dose (Kirsch et al., Applied Physics Letters, 2008), whose shifts were 0.25 to 0.6 V in size (Sivasubramani et al., VLSI Symposium 2007).", "limits": "There is no silicon channel, gate metal or fixed charge, and the layer was put at the interface by hand. The potentials have no explicit long-range electrostatics. PET-MAD's energies favour large dipoles more than r²SCAN's do, so it probably exaggerates differences between layers. The slab's free faces can set its gap. The melt's height is fixed by an assumed volume for each oxide, which the added thickness mostly repeats.", "note": "This is one small glass. Its step scatters from glass to glass by 0.6 to 1.2 V, depending on the layer, so only the mean of many is a prediction. A state's shares are as the DFT code divides it among the atoms, and another division would give other shares.", "zero_of_the_shifts": "The blank only adds HfO₂ to HfO₂, which should shift nothing, yet its vacuum step lies 0.41 ± 0.05 V from that of the stack with no layer, for an unknown cause. So the zero of these shifts is unsure by about that much, and those from the blank were mostly more negative than the measured ones.", "threshold_shift_of_all_cells_V": {"mean": -1.234, "standard_error": 0.091, "cells": 128, "mean_from_the_stack_with_no_layer": -0.824}, "r2SCAN": {"vacuum_step_hafnia_less_silica_eV": 0.089, "slab_gap_eV": 3.667, "highest_filled_state_shares": {"O": 0.93, "Si": 0.0, "Hf": 0.04, "Sr": 0.01, "Mg": 0.02}, "lowest_empty_state_shares": {"O": 0.66, "Si": 0.19, "Hf": 0.01, "Sr": 0.09, "Mg": 0.06}, "threshold_shift_V": -1.542, "largest_force_left_eV_per_angstrom": 0.083, "dopants": {"Mg": {"effective_coordination_number": 4.19, "oxygen_bond_angstrom": 2.019, "share_of_its_oxygens_on_Si": 0.47, "share_of_its_oxygens_on_Hf": 0.63}, "Sr": {"effective_coordination_number": 5.64, "oxygen_bond_angstrom": 2.544, "share_of_its_oxygens_on_Si": 0.53, "share_of_its_oxygens_on_Hf": 0.57}}, "Si_O_Si_bridges": 41, "oxygens_on_one_Si": 15, "O_O_bonds": 0}, "structure_from_the_learned_potentials": {"cell_angstrom": [10.5, 10.5, 29.0], "elements": "O Si O Si O O Si Si O Si O Si O O O O Si O O O O Si Si O O O Si O O O O O Si O O O O Si O O O O Si O O Si Si Si O O O Si O O Si O O O O O O Si Si O O O O O Si Si Si Si O O O O O Hf O Hf O Hf O O O O Hf O O O Hf O O O Hf Hf O O O O O Hf O O O Hf O O O O O Hf Hf Hf Hf Hf Hf O O Hf O O O O Hf Hf O Hf O O Hf O Hf O O O O Hf Hf Hf O O O O Sr O O O O O Sr O O Sr Sr O O O Mg Mg Mg Mg Mg Sr Mg O O Sr", "tags": "110001111000001110101000011001101010100010010100000011001001111111111100121211121111221212211211111221221222122112122122212212122222111122121211111111111111111111111111", "positions_angstrom": [[1.53, 0.128, 9.936], [7.376, 7.633, 14.014], [5.775, 4.204, 5.344], [0.482, 7.724, 5.987], [7.397, 4.171, 7.354], [3.052, 3.672, 9.715], [6.139, 1.09, 10.27], [1.674, 7.188, 11.895], [6.55, 0.448, 14.813], [7.151, 4.893, 5.907], [1.87, 5.605, 8.223], [2.647, 4.184, 8.233], [4.549, 8.046, 6.245], [10.038, 4.964, 7.219], [6.916, 2.33, 9.443], [6.669, 5.211, 10.333], [6.319, 6.612, 9.698], [0.224, 9.252, 5.443], [7.622, 7.683, 9.543], [6.677, 8.81, 7.358], [7.581, 6.183, 13.236], [1.114, 0.074, 5.896], [10.056, 5.0, 5.588], [2.691, 8.866, 8.148], [0.391, 0.531, 7.264], [1.119, 9.72, 16.737], [0.338, 0.66, 16.841], [0.072, 7.45, 7.563], [1.223, 1.496, 5.114], [10.203, 5.722, 9.733], [2.321, 1.956, 11.491], [8.544, 4.627, 5.083], [2.321, 9.253, 9.669], [0.797, 4.043, 5.107], [0.35, 0.704, 18.51], [3.434, 2.932, 5.398], [6.735, 10.204, 9.608], [5.918, 7.465, 6.876], [4.088, 4.281, 7.498], [10.306, 6.548, 5.105], [4.729, 9.495, 12.661], [8.363, 1.619, 7.449], [0.286, 5.98, 8.243], [0.421, 3.254, 10.527], [2.669, 10.062, 5.949], [8.536, 4.866, 13.437], [9.507, 0.617, 8.071], [7.537, 9.067, 8.704], [5.611, 6.534, 8.168], [2.092, 7.518, 5.935], [8.942, 9.605, 8.176], [4.738, 3.371, 6.301], [5.797, 7.85, 14.154], [9.875, 1.206, 9.554], [7.131, 2.637, 7.838], [1.788, 3.089, 7.361], [7.397, 3.702, 13.105], [5.706, 2.26, 7.072], [6.842, 6.506, 5.939], [5.435, 7.364, 10.894], [3.77, 9.254, 10.345], [0.827, 1.481, 10.723], [4.361, 8.389, 11.557], [6.687, 1.118, 11.813], [1.524, 5.577, 11.585], [1.436, 8.076, 10.466], [3.237, 7.437, 12.278], [4.583, 1.494, 10.171], [3.655, 2.68, 10.869], [0.238, 4.801, 10.986], [1.808, 2.898, 5.723], [3.081, 8.616, 6.583], [2.256, 2.643, 19.591], [2.039, 8.999, 23.913], [8.623, 2.551, 19.537], [5.539, 8.997, 23.909], [5.536, 5.137, 20.337], [2.228, 3.741, 17.537], [5.607, 5.952, 16.179], [3.79, 2.6, 23.475], [3.741, 0.079, 18.186], [3.919, 1.527, 19.622], [4.072, 2.505, 17.708], [1.112, 2.052, 16.391], [3.792, 4.069, 22.084], [7.291, 4.068, 22.093], [4.18, 8.926, 14.745], [2.048, 6.556, 23.857], [2.043, 5.528, 20.166], [0.288, 4.072, 22.096], [7.288, 2.595, 23.48], [3.432, 8.113, 18.961], [9.093, 6.358, 17.822], [9.038, 6.555, 23.864], [1.824, 9.379, 18.718], [4.952, 1.06, 16.402], [8.861, 10.415, 20.295], [8.95, 5.259, 20.255], [2.887, 4.159, 15.708], [2.042, 3.748, 23.905], [7.293, 1.343, 21.893], [7.296, 0.992, 19.66], [3.797, 6.597, 21.899], [0.281, 1.346, 21.898], [1.298, 5.652, 17.314], [5.542, 5.186, 22.381], [0.286, 9.318, 22.099], [7.292, 6.596, 21.902], [7.075, 4.541, 17.87], [3.788, 9.317, 22.092], [9.037, 3.746, 23.913], [3.925, 6.23, 19.658], [7.14, 6.711, 17.198], [3.79, 7.848, 23.486], [0.3, 2.106, 19.861], [0.289, 7.851, 23.492], [9.039, 5.187, 22.389], [2.155, 0.09, 20.284], [5.54, 1.303, 23.845], [7.289, 7.848, 23.489], [3.788, 1.342, 21.893], [0.265, 3.714, 18.586], [7.291, 9.315, 22.095], [5.54, 6.553, 23.858], [0.252, 5.869, 19.013], [0.287, 2.599, 23.483], [5.865, 2.494, 19.852], [5.54, 10.431, 22.376], [0.291, 6.598, 21.907], [9.037, 8.999, 23.917], [2.037, 10.435, 22.382], [5.536, 3.745, 23.906], [5.321, 9.097, 18.451], [5.575, 10.324, 20.174], [7.982, 8.794, 13.044], [5.756, 7.133, 18.791], [2.037, 1.307, 23.85], [9.037, 10.435, 22.383], [7.23, 4.145, 19.783], [2.042, 5.188, 22.383], [0.529, 7.927, 19.128], [9.035, 1.304, 23.856], [2.885, 7.626, 15.331], [8.077, 7.689, 15.487], [8.542, 7.994, 19.982], [0.598, 7.697, 12.943], [5.151, 9.284, 16.455], [9.314, 0.696, 16.331], [3.635, 0.42, 14.989], [6.546, 0.678, 17.767], [9.787, 9.206, 11.553], [7.364, 8.729, 17.909], [9.323, 4.776, 14.796], [0.318, 7.278, 15.647], [2.408, 2.379, 14.172], [4.498, 3.419, 12.042], [9.536, 4.757, 12.1], [3.785, 5.101, 18.032], [3.574, 6.01, 16.149], [5.284, 4.115, 16.948], [6.542, 10.068, 13.075], [7.657, 10.068, 16.356], [6.372, 2.223, 13.908], [9.074, 3.388, 16.763], [5.944, 4.78, 12.055], [5.582, 2.768, 15.554], [10.444, 1.028, 12.006], [8.614, 2.585, 11.213]]}, "structure_after_r2SCAN": {"cell_angstrom": [10.5, 10.5, 29.0], "elements": "O Si O Si O O Si Si O Si O Si O O O O Si O O O O Si Si O O O Si O O O O O Si O O O O Si O O O O Si O O Si Si Si O O O Si O O Si O O O O O O Si Si O O O O O Si Si Si Si O O O O O Hf O Hf O Hf O O O O Hf O O O Hf O O O Hf Hf O O O O O Hf O O O Hf O O O O O Hf Hf Hf Hf Hf Hf O O Hf O O O O Hf Hf O Hf O O Hf O Hf O O O O Hf Hf Hf O O O O Sr O O O O O Sr O O Sr Sr O O O Mg Mg Mg Mg Mg Sr Mg O O Sr", "tags": "110001111000001110101000011001101010100010010100000011001001111111111100121211121111221212211211111221221222122112122122212212122222111122121211111111111111111111111111", "positions_angstrom": [[1.622, 0.173, 9.908], [7.232, 7.549, 13.702], [5.775, 4.204, 5.344], [0.482, 7.724, 5.987], [7.397, 4.171, 7.354], [3.1, 3.719, 9.708], [6.139, 1.104, 10.201], [1.666, 7.203, 11.844], [6.496, 0.491, 14.588], [7.151, 4.893, 5.907], [1.87, 5.605, 8.223], [2.647, 4.184, 8.233], [4.549, 8.046, 6.245], [10.038, 4.964, 7.219], [6.934, 2.347, 9.426], [6.758, 5.156, 10.241], [6.356, 6.564, 9.664], [0.224, 9.252, 5.443], [7.613, 7.681, 9.53], [6.677, 8.81, 7.358], [7.606, 6.124, 12.949], [1.114, 0.074, 5.896], [10.056, 5.0, 5.588], [2.691, 8.866, 8.148], [0.391, 0.531, 7.264], [1.039, 9.52, 16.332], [0.256, 0.453, 16.456], [0.072, 7.45, 7.563], [1.223, 1.496, 5.114], [10.203, 5.714, 9.724], [2.403, 1.987, 11.432], [8.544, 4.627, 5.083], [2.366, 9.268, 9.662], [0.797, 4.043, 5.107], [0.281, 0.488, 18.117], [3.434, 2.932, 5.398], [6.735, 10.213, 9.575], [5.918, 7.465, 6.876], [4.088, 4.281, 7.498], [10.306, 6.548, 5.105], [4.776, 9.536, 12.489], [8.363, 1.619, 7.449], [0.286, 5.98, 8.243], [0.497, 3.247, 10.427], [2.669, 10.062, 5.949], [8.542, 4.834, 13.323], [9.507, 0.617, 8.071], [7.537, 9.067, 8.704], [5.611, 6.534, 8.168], [2.092, 7.518, 5.935], [8.942, 9.605, 8.176], [4.738, 3.371, 6.301], [5.63, 7.574, 13.709], [9.899, 1.16, 9.557], [7.131, 2.637, 7.838], [1.788, 3.089, 7.361], [7.43, 3.66, 13.01], [5.706, 2.26, 7.072], [6.842, 6.506, 5.939], [5.406, 7.211, 10.861], [3.848, 9.163, 10.239], [0.909, 1.508, 10.694], [4.421, 8.341, 11.491], [6.685, 1.162, 11.725], [1.584, 5.594, 11.502], [1.438, 8.123, 10.441], [3.209, 7.532, 12.266], [4.586, 1.485, 10.057], [3.734, 2.692, 10.805], [0.3, 4.782, 10.94], [1.808, 2.898, 5.723], [3.081, 8.616, 6.583], [2.148, 2.422, 19.219], [1.971, 8.804, 23.502], [8.53, 2.346, 19.089], [5.471, 8.802, 23.498], [5.465, 4.953, 19.922], [2.111, 3.594, 17.222], [5.546, 5.734, 15.773], [3.722, 2.404, 23.064], [3.682, -0.111, 17.772], [3.833, 1.334, 19.236], [3.988, 2.34, 17.37], [1.003, 1.864, 16.046], [3.724, 3.874, 21.673], [7.223, 3.872, 21.682], [4.05, 8.71, 14.47], [1.98, 6.361, 23.446], [1.978, 5.311, 19.774], [0.221, 3.877, 21.685], [7.22, 2.4, 23.068], [3.364, 7.934, 18.588], [8.978, 6.259, 17.505], [8.97, 6.36, 23.453], [1.757, 9.192, 18.312], [4.866, 0.897, 16.035], [8.827, 10.265, 19.889], [8.873, 5.037, 19.859], [2.651, 4.042, 15.372], [1.975, 3.552, 23.494], [7.225, 1.147, 21.482], [7.218, 0.786, 19.264], [3.729, 6.402, 21.487], [0.213, 1.151, 21.487], [1.177, 5.474, 17.041], [5.474, 4.991, 21.97], [0.219, 9.122, 21.688], [7.224, 6.4, 21.491], [7.001, 4.338, 17.473], [3.72, 9.122, 21.681], [8.969, 3.551, 23.502], [3.851, 6.051, 19.268], [7.042, 6.531, 16.851], [3.722, 7.653, 23.074], [0.193, 1.88, 19.479], [0.221, 7.655, 23.081], [8.971, 4.992, 21.977], [2.088, -0.117, 19.876], [5.472, 1.108, 23.434], [7.221, 7.652, 23.078], [3.72, 1.147, 21.482], [0.165, 3.522, 18.247], [7.223, 9.119, 21.683], [5.472, 6.358, 23.447], [0.159, 5.674, 18.729], [0.22, 2.404, 23.072], [5.796, 2.295, 19.477], [5.472, 10.236, 21.964], [0.223, 6.403, 21.496], [8.969, 8.803, 23.506], [1.97, 10.239, 21.97], [5.468, 3.55, 23.494], [5.224, 8.907, 18.082], [5.49, 10.133, 19.777], [7.856, 8.74, 12.781], [5.648, 6.923, 18.36], [1.969, 1.112, 23.438], [8.969, 10.24, 21.971], [7.141, 3.933, 19.392], [1.974, 4.993, 21.972], [0.484, 7.744, 18.742], [8.967, 1.109, 23.445], [2.768, 7.441, 15.124], [7.872, 7.664, 15.188], [8.508, 7.844, 19.599], [0.543, 7.659, 12.859], [5.172, 9.071, 16.059], [9.235, 0.48, 15.941], [3.506, 0.159, 14.711], [6.465, 0.56, 17.377], [9.826, 9.275, 11.583], [7.268, 8.595, 17.646], [9.255, 4.841, 14.716], [0.194, 7.106, 15.498], [2.361, 2.188, 13.991], [4.661, 3.378, 11.941], [9.637, 4.665, 12.074], [3.702, 4.927, 17.643], [3.504, 5.798, 15.779], [5.194, 3.925, 16.602], [6.54, 10.108, 12.917], [7.558, 9.891, 16.049], [6.125, 2.251, 13.527], [9.0, 3.144, 16.459], [6.016, 4.888, 12.007], [5.138, 2.648, 15.088], [10.553, 1.082, 12.001], [8.665, 2.555, 11.187]]}, "run_times": ["melt and quench of 2 cells with the learned potential PET-MAD, 64 runs (168 atoms): 3,238 to 5,884 s each on 4 vCPUs (AMD EPYC, Intel Xeon).", "r²SCAN relaxation, 128 runs (168 atoms): 125 to 979 s each on 16 vCPUs (AMD EPYC, Intel Xeon).", "HSE06 single point, 4 runs (168 atoms): 448 to 914 s each on 16 vCPUs (AMD EPYC, Intel Xeon)."]}